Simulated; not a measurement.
{"formula": "Ca3SnTe4", "space_group": "P4/mmm", "property": "refractive index and optical absorption", "method": {"name": "r²SCAN+rVV10 by independent particles, moved to HSE06's gap, without excitons, local fields, phonons or spin–orbit coupling", "program": "dft", "known_error": "In our tests on 54 crystals with direct gaps over 1.2 eV, it missed the refractive index measured below the gap by 3% on average, while Abbe numbers were about a quarter too high, and absorption near the edge was often only half the measured."}, "notes": ["If p, d or f levels of Te form a band edge, spin–orbit coupling mixes them, which can shrink the spread between polarisations.", "The remaining notes are on the crystal's structure and ground state.", "Without spin–orbit coupling, a narrow gap in r²SCAN+rVV10 of a compound of Sb, Te, Hg or Tl can be too wide as well as too narrow.", "With spin–orbit coupling a gap in r²SCAN+rVV10 is usually too narrow, so it needn't be nearer the real one than the gap without."], "caution": "Some of these results are doubtful; see the notes after them.", "structure": {"cell": {"a": 4.486, "c": 12.738}, "sites": [["Ca", "1a", 0, 0, 0], ["Ca", "2h", 0.5, 0.5, 0.2498], ["Sn", "1b", 0, 0, 0.5], ["Te", "1c", 0.5, 0.5, 0], ["Te", "1d", 0.5, 0.5, 0.5], ["Te", "2g", 0, 0, 0.2499]], "relaxed_in": "r²SCAN+rVV10", "starting_structure": "a calculated one, made by putting other elements into a structure from the Materials Project or the Crystallography Open Database and relaxing it with the learned potential PET-OMat"}, "values": {"refractive_index_at_long_wavelengths": 3.41, "electronic_permittivity": 11.8, "refractive_index_at_589_nm": 2.37, "refractive_index_at_589_nm_by_polarisation": {"across c": 1.93, "along c": 3.25}, "birefringence_at_long_wavelengths": 0.843, "birefringence_at_589_nm": 1.319, "abbe_number": null, "onset_of_direct_absorption_at_1_per_μm_eV": 1.01, "onset_above_band_gap_eV": 0.04, "onset_of_direct_absorption_at_10_per_μm_eV": 1.3, "direct_absorption_at_589_nm_per_μm": 41, "efficiency_of_an_ideal_solar_cell_0.5_μm_thick_by_direct_absorption_percent": 30.1}, "ground_state": {"method": "r²SCAN+rVV10", "program": "dft", "energy_above_hull_meV_per_atom": 12, "magnetic_order": "none"}, "notes_on_the_results": {"notes": ["Every transition is moved up by 0.17 eV, which makes the least direct gap 0.97 eV, as in HSE06. That is also its band gap.", "The transition across r²SCAN+rVV10's least direct gap, at X, is allowed: its Kane energy 2|p|²/m is 2.42 eV, as a mean over polarisations (3.6 across c and 0.00 along c).", "Some polarisation reaches 1 per μm at 0.99 eV, and at 2.40 eV all of them do, a spread of 1.41 eV. By axis, it is first reached at 0.99 eV across c and 2.40 eV along c.", "Up to 8 eV, the mean ε₂, smoothed, has peaks of 18 at 1.9 eV and 14 at 4.1 eV.", "Light of 589 nm lies above the direct gap, so the index there is the real part of a complex one, which we haven't tested and which can change fast with the wavelength. The mean index doesn't rise from 656 nm to 486, where it is 3.88 and 2.59, so it has no Abbe number.", "The mean indices, the absorption, its onsets and the efficiency are from n and k averaged over the three principal polarisations, whose permittivities are the eigenvalues of the complex tensor. The electronic permittivity is the mean of those eigenvalues in the static limit, and so needn't be the mean index squared. At 589 nm the three polarisations have indices of 1.93, 1.93 and 3.25, and coefficients 4πk/λ of 62, 62 and 0.02 per μm. Where the polarisations differ much, a real film or powder can be far from their mean, depending on its grains' size and orientation. Strong transitions at lower photon energies push at least one polarisation's ε₁ near or below zero there. Local fields and those transitions' lifetimes would move and weaken that resonance, so the values at this wavelength are only rough.", "Sunlight (AM1.5G) offers 49.9 mA/cm² above the band gap of 0.97 eV, of which a film 500 nm thick on a mirror, with no reflection at its front, absorbs 48.1. With only the radiative loss of a perfect absorber with that gap, a film's efficiency would be 30.1%.", "Spin–orbit coupling, which is left out, narrows the least direct gap by 0.13 eV, and may move the onsets by as much.", "The onsets share the error of HSE06's gap. In our tests on 27 semiconductors to which it gave under 1 eV, HSE06 missed the measured gap by 0.2 eV on average."]}, "run_times": {"this_property": ["HSE06 single point with band energies (8 atoms, 72 k-points, bands at 3 k-points): 20 s on 16 vCPUs (AMD EPYC).", "r²SCAN+rVV10 single point with independent-particle optics, 2 runs (8 atoms, 128 k-points): 21 s (1 k-point for the optics, 29 empty bands) and 4.8 min (60 empty bands) on 4 vCPUs (AMD EPYC).", "Together these used 26 vCPU-minutes."]}}